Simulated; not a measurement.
{"title": "On fluorinated α-Al₂O₃(0001), with 15.3 F per nm², one Al atom takes 3 HCOO in exchange for the surface's halide", "sort": "ligand exchange", "process": "A model of a step in thermal atomic layer etching. Materials and reagents are varied systematically, so this pair needn't be a known or workable etch.", "surface": "fluorinated α-Al₂O₃(0001), with 15.3 F per nm². The reacting atom is one of the top Al atoms, chosen for its bonds to F. It starts with 3 O and 3 F as neighbours, of which no F is terminal.", "notation": "Each energy is that of its equation's right side less the left, so it's negative where energy is released. What isn't in square brackets is a gas.", "series": [{"series": "On fluorides and fluorinated surfaces, a metal atom takes 3 HCOO in exchange for the surface's halide", "what_changes": "the surface", "here": "fluorinated α-Al₂O₃(0001), with 15.3 F per nm²"}, {"series": "On surfaces of Al₂O₃ that end in a halide, a metal atom takes 3 HCOO in exchange for the surface's halide", "what_changes": "the face or the site", "here": "fluorinated α-Al₂O₃(0001), with 15.3 F per nm²"}, {"series": "On fluorinated α-Al₂O₃(0001), with 15.3 F per nm², one Al atom takes 3 of an anionic ligand in exchange for the surface's halide", "what_changes": "the ligand", "here": "HCOO"}, {"series": "On fluorinated α-Al₂O₃(0001), with 15.3 F per nm², one Al atom takes one HCOO after another", "what_changes": "their number", "here": 3}, {"series": "On fluorides and fluorinated surfaces, a metal atom takes as many HCOO as its valence", "what_changes": "the surface", "here": "fluorinated α-Al₂O₃(0001), with 15.3 F per nm²"}], "method": {"slab": "The slab was cut from the bulk crystal, with 4 Al–O₃–Al layers, of which the lowest is held. Each outer Al and its three O were replaced by three F. Its back has the same ending, which is held too. For this record DFT relaxed all but the 28 held atoms of the slab's 126 (Al₄₂O₄₂F₄₂), in a periodic cell of 12.58 by 12.58 Å at 120° (1.37 nm²) that is 25 Å high.", "dft": "Plane-wave PAW DFT in our DFT code, with a cutoff of 570 eV (around which the plane waves fade out), the Γ point alone, Gaussian smearing of 0.02 eV and a dipole correction. Each gas is one molecule in a box, at the same cutoff. Structures were converged on r²SCAN+rVV10's own forces, to 0.03 eV/Å unless a doubt says otherwise, by our optimiser, in which a learned potential only chooses the next point. Each energy is then a single point with a search for lower electronic states, magnetic ones included. The values in HSE06-D3(BJ), rev-vdW-DF2, RPBE and ωB97M-V are such single points on r²SCAN+rVV10's structures, and not those methods' own minima or saddles. RPBE has no dispersion term, so can put a state that dispersion binds, as it does a large adsorbed molecule, far too high.", "search": "Each changed surface was searched with the potential PET-MAD-S 1.6, learned from r²SCAN without spin, with D3(BJ) added, in 432 to 480 relaxations from random starts, short hot dynamics, ligands placed anew and hops of anions. Only forms in which every ligand is whole and bonded to the reacting atom, and no other metal atom has moved by over 1.6 Å, were counted. Those counts include a deeper search, from new starts and with more moves of anions, for the surface with 2 HCOO on its Al atom and 2 F fewer, the surface with 3 HCOO on its Al atom and 3 F fewer and the surface without its Al atom and 3 F. For the surface with 3 HCOO on its Al atom and 3 F fewer, DFT also relaxed a form that was found from another start. The vacancy was also searched without the limit on moves, which gained 0.1 eV at most. Molecules' shapes and spins were searched with the learned potential OrbMol-v2. DFT relaxed the lowest one or few of each, and its own lowest is given. A lower form may exist."}, "known_errors": ["This sort missed our check against the temperatures at which chlorosilanes and TiCl₄ begin to etch fluoride powders, which tests only an order. Over 17 cases, the energy of an atom's whole removal from one flat face in r²SCAN+rVV10 put 28 of 38 like pairs (74%) in the measured order, where the mark was 75% and chance gives 50%. Those cases rest on seven slabs, and no other ligand or sort of surface was tested.", "A search with twice the effort and another seed led DFT to a form of one of the changed surfaces over 0.1 eV lower in 11 of 46 repeated cases (by up to 1.33 eV). Those repeats were made without any deeper search. On halides, slabs with 1.5 to 2.1 times the atoms changed 12 cases' energies by 0.076 eV on average (2.1% of their mean size), and by at most 0.22. VASP, on the same structures and where it found the same total moments, changed 26 cases' energies by 0.035 eV on average (1.3% of their mean size), and by at most 0.18. A finer k-mesh changed 24 cases' energies by 0.007 eV on average (0.2% of their mean size), and by at most 0.08.", "With two or more ligands on the atom, one search alone can miss a far lower form. ", "Molecules and crystals passed our check of the changes between like cases, against measured or tabulated enthalpies, which include the vibrations that these energies lack. r²SCAN+rVV10's mean errors, with their shares of the enthalpies' mean size, were 0.17 eV (5%) for 19 sublimations of halides, 0.10 eV (9%) for 13 gaseous dimers and adducts, 0.31 eV (33%) for 9 gas reactions that each exchange two to four F for Cl (half of it from InF₃ alone) and 0.33 eV (35%) for 4 reactions that form gaseous acetylacetonates. In the first two groups its values mostly lie above the enthalpies. On r²SCAN+rVV10's structures the four shares were 4, 8, 50 and 52% in HSE06-D3(BJ); 11, 10, 39 and 46% in rev-vdW-DF2; 43, 42, 41 and 53% in RPBE; 4, 5, 35 and 24% in ωB97M-V.", "Energies are electronic ones, extrapolated to no smearing, with no zero-point, thermal or entropy terms and no spin–orbit coupling. They hold for this slab and coverage, and the slab's size wasn't varied for this case.", "These are differences between minima. No barrier was calculated, nor any decomposition of the ligands, and each gas is the one written molecule, though some would condense or form larger ones."], "doubts": ["Its metal atoms are sixfold, under a closed layer of bridging F, so it's probably far less reactive than a rough fluorinated surface."], "values": [{"quantity": "energy to take up the last ligand from its acid", "definition": "[the surface with 2 HCOO on its Al atom and 2 F fewer] + HCOOH → [the surface with 3 HCOO on its Al atom and 3 F fewer] + HF", "eV": {"r²SCAN+rVV10": -0.26, "HSE06-D3(BJ)": -0.08, "rev-vdW-DF2": -0.29, "RPBE": 0.17, "ωB97M-V": -0.34}, "agreement": "The 4 methods with dispersion agree on the sign, and span 0.26 eV, or 100% of r²SCAN+rVV10's value. RPBE, without dispersion, has the opposite sign to r²SCAN+rVV10."}, {"quantity": "energy for the atom to leave with its ligands", "definition": "[the surface with 3 HCOO on its Al atom and 3 F fewer] → [the surface without its Al atom and 3 F] + Al(HCOO)₃", "eV": {"r²SCAN+rVV10": 3.6, "HSE06-D3(BJ)": 3.36, "rev-vdW-DF2": 3.01, "RPBE": 0.56, "ωB97M-V": 3.68}, "agreement": "The 4 methods with dispersion agree on the sign, and span 0.67 eV, or 19% of r²SCAN+rVV10's value. RPBE, without dispersion, has the same sign as r²SCAN+rVV10."}, {"quantity": "energy for the atom to leave as its plain halide", "definition": "[the starting surface] → [the surface without its Al atom and 3 F] + AlF₃", "eV": {"r²SCAN+rVV10": 4.86, "HSE06-D3(BJ)": 4.6, "rev-vdW-DF2": 4.01, "RPBE": 2.45, "ωB97M-V": 4.67}, "agreement": "The 4 methods with dispersion agree on the sign, and span 0.85 eV, or 17% of r²SCAN+rVV10's value. RPBE, without dispersion, has the same sign as r²SCAN+rVV10."}, {"quantity": "energy of the whole removal from this site", "definition": "[the starting surface] + 3 HCOOH → [the surface without its Al atom and 3 F] + Al(HCOO)₃ + 3 HF", "eV": {"r²SCAN+rVV10": 4.65, "HSE06-D3(BJ)": 4.45, "rev-vdW-DF2": 4.02, "RPBE": 2.83, "ωB97M-V": 4.48}, "agreement": "The 4 methods with dispersion agree on the sign, and span 0.63 eV, or 14% of r²SCAN+rVV10's value. RPBE, without dispersion, has the same sign as r²SCAN+rVV10."}], "notes": ["With 3 HCOO, the Al atom has moved 1.7 Å from its site, and is already partly removed."], "states": {"about": "All of these are r²SCAN+rVV10's, unless a key names another method. An atom's number is its place in the cell, and a bonded neighbour is any atom within about 1.3 times the sum of the covalent radii. A slab's gap and edges are those of the whole thin slab at its k-points, surface states and underside included, so they aren't the material's own. Where a molecule has no bound empty level, its LUMO is a state of its box. The dipole is the whole cell's, and is positive where its positive end is on top. Numbers differ from state to state. Positions are those of the reacting atom, its ligands and their bonded neighbours, or of the atoms around a vacancy, with the vacuum along +z.", "each": [{"state": "the starting surface", "formula": "Al₄₂O₄₂F₄₂", "bonded_neighbours_Å": {"Al104": "F113 1.76, F116 1.76, F120 1.76, O79 1.92, O74 1.92, O73 1.92"}, "bonds_that_tie_it_to_the_surface_Å": {"Al104": [1.76, 1.76, 1.76, 1.92, 1.92, 1.92]}, "bader_charges_e": {"Al104": 2.62}, "gap_eV": {"r²SCAN+rVV10": 7.71, "HSE06-D3(BJ)": 8.7}, "band_edges_from_the_vacuum_eV": {"r²SCAN+rVV10": {"highest_filled": -9.32, "lowest_empty": -1.61}, "HSE06-D3(BJ)": {"highest_filled": -10.19, "lowest_empty": -1.5}}, "dipole_e_Å": -0.04, "positions_Å": "O73 1.11 0.96 10.24; O74 0.28 -1.44 10.24; O79 -1.39 0.48 10.24; Al104 0.00 0.00 11.48; F113 1.52 -0.31 12.31; F116 -1.03 -1.15 12.31; F120 -0.49 1.47 12.31"}, {"state": "the surface with 2 HCOO on its Al atom and 2 F fewer", "formula": "Al₄₂C₂H₂O₄₆F₄₀", "other_starts_relaxed_by_dft_lie_higher_by_eV": [0.03, 0.11, 0.37], "bonded_neighbours_Å": {"Al104": "F118 1.77, O125 1.81, O129 1.83, O74 1.92, O79 1.93, O73 1.93"}, "bonds_that_tie_it_to_the_surface_Å": {"Al104": [1.77, 1.92, 1.93, 1.93]}, "ligands'_bonds_to_metal_atoms_Å": ["HCOO: O125–Al96 1.90, O125–Al104 1.81", "HCOO: O129–Al95 1.90, O129–Al104 1.83"], "rise_from_its_starting_place_Å": 0.04, "bader_charges_e": {"Al104": 2.61, "O125": -1.45, "O127": -1.18, "O129": -1.45, "O131": -1.19, "sum over the ligands": -1.71}, "gap_eV": {"r²SCAN+rVV10": 5.32, "HSE06-D3(BJ)": 6.8}, "dipole_e_Å": -0.2}, {"state": "the surface with 3 HCOO on its Al atom and 3 F fewer", "formula": "Al₄₂C₃H₃O₄₈F₃₉", "other_starts_relaxed_by_dft_lie_higher_by_eV": [0.44], "bonded_neighbours_Å": {"Al104": "F112 1.79, F119 1.79, F117 1.79, O128 1.93, O132 1.93, O124 1.93"}, "bonds_that_tie_it_to_the_surface_Å": {"Al104": [1.79, 1.79, 1.79]}, "ligands'_bonds_to_metal_atoms_Å": ["HCOO: O124–Al104 1.93, O126–Al95 2.06, O126–Al99 1.91", "HCOO: O128–Al104 1.93, O130–Al96 2.06, O130–Al105 1.91", "HCOO: O132–Al104 1.93, O134–Al92 2.06, O134–Al103 1.91"], "rise_from_its_starting_place_Å": 1.67, "bader_charges_e": {"Al104": 2.64, "O124": -1.31, "O126": -1.4, "O128": -1.31, "O130": -1.4, "O132": -1.31, "O134": -1.4, "sum over the ligands": -2.59}, "gap_eV": {"r²SCAN+rVV10": 4.46, "HSE06-D3(BJ)": 5.88}, "band_edges_from_the_vacuum_eV": {"r²SCAN+rVV10": {"highest_filled": -6.92, "lowest_empty": -2.46}, "HSE06-D3(BJ)": {"highest_filled": -7.82, "lowest_empty": -1.93}}, "dipole_e_Å": 1.2, "positions_Å": "Al92 -1.67 1.99 11.06; Al95 2.55 0.45 11.06; Al96 -0.89 -2.44 11.06; Al99 3.59 3.11 11.47; Al103 -4.48 1.55 11.47; Al104 0.00 0.00 13.15; Al105 0.90 -4.66 11.47; F112 1.46 -0.43 12.22; F117 -0.36 1.48 12.22; F119 -1.10 -1.05 12.22; O124 1.16 1.17 14.15; C125 1.99 1.97 13.67; O126 2.45 1.94 12.47; H127 2.37 2.77 14.32; O128 0.44 -1.59 14.15; C129 0.71 -2.70 13.67; O130 0.46 -3.09 12.47; H131 1.21 -3.43 14.32; O132 -1.59 0.42 14.15; C133 -2.69 0.73 13.67; O134 -2.91 1.15 12.47; H135 -3.58 0.66 14.31"}, {"state": "HCOOH", "formula": "CH₂O₂", "bonded_neighbours_Å": {"H1": "O2 0.97"}, "bader_charges_e": {"H1": 0.59, "O4": -1.21}}, {"state": "HF", "formula": "HF", "bonded_neighbours_Å": {"H1": "F2 0.92"}, "bader_charges_e": {"H1": 0.72, "F2": -0.72}}, {"state": "the surface without its Al atom and 3 F", "formula": "Al₄₁O₄₂F₃₉", "bonded_neighbours_Å": {"O74": "Al96 1.75, Al70 1.79, Al62 1.88", "O79": "Al92 1.75, Al69 1.79, Al62 1.88", "O73": "Al95 1.75, Al67 1.79, Al62 1.88", "Al96": "O74 1.75, O78 1.82, O83 1.86, F112 1.85, F118 1.86", "Al92": "O79 1.75, O76 1.82, O82 1.86, F106 1.85, F116 1.86", "Al95": "O73 1.75, O81 1.82, O88 1.86, F115 1.85, F111 1.86", "F116": "Al103 1.78, Al92 1.86", "F111": "Al99 1.78, Al95 1.86"}, "gap_eV": {"r²SCAN+rVV10": 6.72, "HSE06-D3(BJ)": 7.78}, "dipole_e_Å": 0.28, "positions_Å": "O73 7.45 11.89 10.23; O74 6.58 9.39 10.23; O79 4.84 11.39 10.23; Al92 4.46 12.93 10.98; Al95 8.96 11.46 10.98; Al96 5.44 8.29 10.98; F111 8.82 12.80 12.26; F116 3.37 12.13 12.26"}, {"state": "Al(HCOO)₃", "formula": "AlC₃H₃O₆", "bonded_neighbours_Å": {"Al1": "O4 1.92, O8 1.92, O2 1.92, O12 1.92, O10 1.92, O6 1.92, C3 2.24, C7 2.24, C11 2.24"}, "bader_charges_e": {"Al1": 2.58, "O2": -1.32, "O4": -1.32, "O6": -1.32, "O8": -1.32, "O10": -1.32, "O12": -1.32}, "homo_lumo_gap_eV": {"r²SCAN+rVV10": 6.52, "HSE06-D3(BJ)": 7.87}, "positions_Å": "Al1 7.97 8.92 8.78; O2 8.67 9.26 10.54; C3 9.78 9.48 9.98; O4 9.84 9.38 8.72; H5 10.66 9.76 10.57; O6 6.33 8.06 9.29; C7 6.94 6.96 9.16; O8 8.16 7.00 8.81; H9 6.44 6.01 9.34; O10 7.57 9.13 6.91; C11 7.20 10.31 7.20; O12 7.28 10.67 8.41; H13 6.82 10.99 6.43"}, {"state": "AlF₃", "formula": "AlF₃", "bonded_neighbours_Å": {"Al1": "F4 1.63, F3 1.63, F2 1.63"}, "bader_charges_e": {"Al1": 2.6, "F4": -0.87}}]}, "run_times": ["r²SCAN+rVV10 relaxation in our DFT code, with the learned potential PET-MAD choosing the steps, 9 runs (122 to 135 atoms): 31 to 125 s each on 16 vCPUs (AMD EPYC, Intel Xeon, Intel Xeon 6975P-C).", "r²SCAN+rVV10 single point in our DFT code, with a search for lower electronic states, 9 runs (122 to 135 atoms): 44 to 176 s each on 16 vCPUs (AMD EPYC, AMD EPYC 9755, Intel Xeon).", "search for low forms with the learned potential PET-MAD and D3(BJ), 9 runs (122 to 135 atoms): 1,110 to 4,270 s each on 16 vCPUs (AMD EPYC, Intel Xeon).", "search for low forms with the learned potential PET-MAD and D3(BJ) (126 atoms): 1,660 s on 32 vCPUs (Intel Xeon).", "rev-vdW-DF2 single point in our DFT code, with a search for lower electronic states, 5 runs (122 to 135 atoms): 33 to 116 s each on 16 vCPUs (AMD EPYC, Intel Xeon).", "RPBE single point in our DFT code, with a search for lower electronic states, 5 runs (122 to 135 atoms): 27 to 36 s each on 16 vCPUs (AMD EPYC).", "HSE06-D3(BJ) single point in our DFT code, with a search for lower electronic states, 3 runs (122 to 126 atoms): 11 to 13 s each on one H200.", "ωB97M-V single point in our DFT code, with a search for lower electronic states, 3 runs (122 to 126 atoms): 25 to 26 s each on one H200.", "HSE06-D3(BJ) single point in our DFT code, with a search for lower electronic states (132 atoms): 462 s on 16 vCPUs (Intel Xeon).", "ωB97M-V single point in our DFT code, with a search for lower electronic states (132 atoms): 783 s on 16 vCPUs (AMD EPYC).", "HSE06-D3(BJ) single point in our DFT code, with a search for lower electronic states (135 atoms): 17 s on one H100.", "ωB97M-V single point in our DFT code, with a search for lower electronic states (135 atoms): 28 s on one H100.", "search for a molecule's low forms with the learned potential OrbMol-v2, 4 runs (2 to 13 atoms): 11 to 40 s each on 8 vCPUs (AMD EPYC).", "r²SCAN+rVV10 relaxation of a molecule in our DFT code, with the learned potential OrbMol-v2 choosing the steps, 4 runs (2 to 13 atoms): 12 to 40 s each on 16 vCPUs (AMD EPYC).", "r²SCAN+rVV10 single point of a molecule in our DFT code, with a search for lower electronic states, 4 runs (2 to 13 atoms): 29 to 101 s each on 8 vCPUs (AMD EPYC).", "rev-vdW-DF2 single point of a molecule in our DFT code, with a search for lower electronic states, 4 runs (2 to 13 atoms): 18 to 66 s each on 8 vCPUs (AMD EPYC).", "RPBE single point of a molecule in our DFT code, with a search for lower electronic states, 4 runs (2 to 13 atoms): 9 to 40 s each on 8 vCPUs (AMD EPYC).", "HSE06-D3(BJ) single point of a molecule in our DFT code, with a search for lower electronic states, 3 runs (2 to 5 atoms): 19 to 28 s each on 8 vCPUs (AMD EPYC).", "ωB97M-V single point of a molecule in our DFT code, with a search for lower electronic states, 3 runs (2 to 5 atoms): 63 to 72 s each on 8 vCPUs (AMD EPYC).", "HSE06-D3(BJ) single point of a molecule in our DFT code, with a search for lower electronic states (13 atoms): 14 s on one H200.", "ωB97M-V single point of a molecule in our DFT code, with a search for lower electronic states (13 atoms): 21 s on one H200."]}